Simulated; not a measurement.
{"formula": "Tl2ZnBr4", "space_group": "P2_1/m", "property": "band gap", "method": {"name": "HSE06, without phonons or spin–orbit coupling, but for the values that name the coupling", "program": "dft", "known_error": "In our tests on ten halides of Tl or Pb, HSE06 without spin–orbit coupling missed the measured gap by 0.3 eV on average, either way."}, "notes": ["HSE06's band edges were sought on its k-mesh, at points where the ground state's bands lie at or near their edges, and where its own levels pointed to a narrower gap. So a place that symmetry doesn't fix is usually taken from those bands, and is only rough.", "The change that spin–orbit coupling makes to the gap is from HSE06 made self-consistent with it.", "In our tests on five halides of Tl or Pb, HSE06's gap with the coupling was 0.4 to 1.0 eV narrower than the measured one.", "Coordinates of k are in the reciprocal axes of the conventional cell."], "values": {"band_gap_eV": 4.15, "gap_type": "indirect", "valence_top_at": "near k = (0.4, 0, 0.17)", "conduction_bottom_at": "near k = (0.49, 0.33, 0)", "least_direct_gap_eV": 4.27, "least_direct_gap_at": "near k = (0.5, 0.28, −0.02)", "band_gap_with_spin_orbit_eV": 3.8, "least_direct_gap_with_spin_orbit_eV": 3.9}, "structure": {"cell": {"a": 6.902, "b": 7.271, "c": 9.389, "beta": 109.89}, "sites": [["Tl", "2e", 0.1953, 0.25, 0.0359], ["Tl", "2e", 0.2916, 0.25, 0.5858], ["Zn", "2e", 0.799, 0.25, 0.2169], ["Br", "2e", 0.5706, 0.25, 0.3583], ["Br", "2e", 0.6269, 0.25, 0.9463], ["Br", "4f", -0.0295, 0.0082, 0.7146]], "relaxed_in": "r²SCAN+rVV10", "starting_structure": "a calculated one from the Open Quantum Materials Database"}, "ground_state": {"method": "r²SCAN+rVV10", "program": "dft", "energy_above_hull_meV_per_atom": 0, "band_gap_eV": 3.65, "band_gap_with_spin_orbit_eV": 3.28, "magnetic_order": "none"}, "run_times": {"this_property": ["HSE06 single point with band energies, 2 runs (14 atoms): 16 s (12 k-points, bands at 4 k-points) and 32 s (18 k-points, bands at 10 k-points) on 16 vCPUs (Intel Xeon).", "HSE06+SOC single point with band energies (14 atoms, 12 k-points, bands at 4 k-points): 94 s on 32 vCPUs (Intel Xeon).", "Together these used 63 vCPU-minutes."]}}